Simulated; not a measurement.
{"formula": "K2HfTeSe2", "space_group": "Cmcm", "property": "relaxed structure and formation energy", "method": {"name": "r²SCAN+rVV10", "program": "dft"}, "notes": ["A learned potential took the relaxation's first steps, and DFT finished it. No distortion of lower symmetry was looked for, except any that an order of spins or orbitals brings, so the crystal may be unstable against one.", "The values with spin–orbit coupling rest on a further run, with no atom moved. All the others leave it out.", "The hull is built from a list of measured and predicted phases of these elements, in the same method. Most of those were relaxed by a learned potential and then loosely by DFT, which in a few left the potential's cell as it was.", "In our tests the cohesive energies of 22 transition metals missed by 0.4 eV per atom on average, and a compound carries its elements' errors in proportion.", "The formation energy is relative to bcc K, hcp Hf, trigonal Te and trigonal Se.", "The gap in r²SCAN+rVV10 is typically 20 to 30% too narrow, by our tests."], "caution": "Some of these results are doubtful; see the notes after them.", "values": {"formation_energy_eV_per_atom": -1.438, "energy_above_hull_meV_per_atom": 0, "cohesive_energy_eV_per_atom": 4.18, "band_gap_eV": 1.34, "gap_is_direct": true, "least_direct_gap_eV": 1.34, "density_g_per_cm3": 4.57, "volume_Å3_per_atom": 32.83, "magnetic_order": "none", "formation_energy_with_spin_orbit_eV_per_atom": -1.436, "band_gap_with_spin_orbit_eV": 1.3, "least_direct_gap_with_spin_orbit_eV": 1.3, "dimensions_of_bonding": 3, "is_polar": false, "nearest_neighbours_Å": {"Hf–Se": 2.62, "Hf–Te": 2.67, "K–Se": 3.31}, "neighbours": {"K": "4 Se (2 at 3.31 and 2 at 3.43 Å), 3 Te (1 at 3.56 and 2 at 4.07 Å) and 1 K at 3.98 Å [1 more Te at 4.37 Å]", "Hf": "4 Se at 2.62 Å and 1 Te at 2.67 Å [HfSe₄Te square pyramid]", "Te": "1 Hf at 2.67 Å and 6 K (2 at 3.56 and 4 at 4.07 Å)", "Se": "2 Hf at 2.62 Å (93° apart) and 4 K (2 at 3.31 and 2 at 3.43 Å)"}, "shortest_distances_of_other_pairs_Å": {"Hf–Hf": 3.81}, "lowest_mixture_of_other_formulas": [{"formula": "K2HfSe3", "space_group": "C2/m", "share_of_atoms": 0.667, "formation_energy_eV_per_atom": -1.57, "structure_is_from": "OQMD"}, {"formula": "K2HfTe3", "space_group": "C2/m", "share_of_atoms": 0.333, "formation_energy_eV_per_atom": -1.176, "structure_is_from": "OQMD"}], "energy_above_that_mixture_meV_per_atom": 0}, "structure": {"cell": {"a": 12.028, "b": 9.294, "c": 7.048}, "sites": [["K", "8g", 0.1653, 0.1837, 0.25], ["Hf", "4c", 0, 0.5779, 0.25], ["Te", "4c", 0, 0.8655, 0.25], ["Se", "8e", 0.35, 0, 0]], "relaxed_in": "r²SCAN+rVV10", "before_relaxation": {"source": "a guess, made by putting other elements into another crystal's structure, and relaxing or resizing it with learned potentials", "space_group": "C2/c", "cell": {"a": 12.262, "b": 9.297, "c": 7.101, "beta": 90.73}, "sites": [["K", "8f", 0.1685, 0.1818, 0.2461], ["Hf", "4e", 0, 0.5783, 0.25], ["Te", "4e", 0, 0.8655, 0.25], ["Se", "8f", 0.1468, 0.4971, 0.4999]]}}, "notes_on_the_results": {"notes": ["The crystal's relaxation began in space group C2/c with 12 atoms in the primitive cell, and ended within 0.03 Å of the higher symmetry of space group Cmcm.", "Through its 1 Te and 4 Se, Hf shares edges with 2 Hf. That count leaves out K.", "Another structure of this formula, one built by analogy with a form of K₂TiTeSe₂, in space group C2/c, is level with the crystal, and has nearly the same volume.", "No moments survive from a start with parallel spins.", "The band gap is direct, at the zone-boundary point k = (1, 0, 0). Here k is in the reciprocal axes of the conventional cell."], "on_the_method": {"known_error": "On compounds with a large volume per atom in our tests, it missed measured formation enthalpies by 0.06 eV per atom and volumes by 1.7% on average. Its competing phases and elements may have used any of our builds. Put on one zero, their energies agreed within 0.13 meV per atom in nine of ten, but about one magnetic run in fifty ended in another state."}}, "run_times": {"relaxation_and_ground_state": ["The learned potential PET-MAD, first guess at the structure, which DFT may not use (12 atoms): 13 s on 4 vCPUs (AMD EPYC).", "r²SCAN+rVV10 single point, 2 runs (12 atoms, 24 k-points): 17 s and 29 s (spin-polarised) on 4 vCPUs (Intel Xeon).", "r²SCAN+rVV10 relaxation, 2 runs (12 atoms): 7 s (24 k-points, 7 steps) and 10 s (90 k-points, 2 steps) on 16 vCPUs (AMD EPYC).", "r²SCAN+rVV10 single point with band energies (12 atoms, 24 k-points, bands at 75 k-points): 14 s on 16 vCPUs (AMD EPYC).", "r²SCAN+rVV10 single point with band energies (12 atoms, 24 k-points, bands at 5 k-points): 19 s on 4 vCPUs (Intel Xeon).", "r²SCAN+rVV10+SOC single point with band energies (12 atoms, 24 k-points, bands at 10 k-points): 18 s on 16 vCPUs (Intel Xeon).", "Together these used 18 vCPU-minutes."]}}